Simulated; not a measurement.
{"formula": "Cs2Pd3Se4", "space_group": "Fmmm", "property": "lattice thermal conductivity", "of": {"temperature_K": 300}, "method": {"name": "the phonons' Boltzmann equation with three-phonon, four-phonon and isotope scattering, and wave-like tunnelling between branches, on forces from r²SCAN+rVV10", "program": "The DFT code, phono3py 4.13 and FourPhonon 1.3, with our own scripts for the force constants", "known_error": "In our test of r²SCAN near 300 K on 44 crystals that are bonded in three dimensions, it lay typically 13% above single crystals' measured values and 50% above polycrystals', and one in ten was off by a factor of 2."}, "notes": ["The crystal is taken as perfectly ordered, and any mixing of its elements on one kind of site, as in a solid solution, would usually lower the conductivity, and greatly if their masses differ widely.", "The conductivity is a mean over directions, for the perfect lattice as it is at 0 K, whether or not that survives to this temperature.", "The force constants were fitted to the forces in 132 randomly displaced supercells, with Born charges found by perturbation theory with r²SCAN.", "The strongest bonds set the cubic forces' share, which says little of a loosely held atom.", "The carriers' medians are weighted by the heat that each mode carries, and that of the free path needn't be the product of the other two. These medians follow whichever modes still carry the heat, so more scattering can raise them.", "The carriers' speed along a direction is only its part that way, and the figures that name no direction are of the mean.", "Branches are counted from the lowest at each wavevector.", "The phonons' mesh has 1,100 wavevectors, and a listed mode's share of the heat is that of all its equivalent wavevectors together. The modes nearest Γ also stand for the longer waves that the mesh misses, so their shares, and those of the lowest frequencies, depend on the mesh.", "Tunnelling between branches is in the conductivity, and is left out of the shares of the heat and of the medians.", "An element's sites are numbered in the order in which the structure lists them.", "Wavevectors q are in the reciprocal axes of the conventional cell.", "The remaining notes are on the crystal's structure and ground state.", "The gap in r²SCAN+rVV10 is typically 20 to 30% too narrow, by our tests."], "structure": {"cell": {"a": 6.489, "b": 11.108, "c": 14.085}, "sites": [["Cs", "8i", 0, 0, 0.346], ["Pd", "4a", 0, 0, 0], ["Pd", "8e", 0.25, 0.25, 0], ["Se", "16m", 0, 0.1677, 0.1152]], "relaxed_in": "r²SCAN+rVV10", "starting_structure": "a calculated one from the Materials Project"}, "values": {"conductivity_W_per_m_K": 1.9, "conductivity_by_axis_W_per_m_K": {"a": 2.7, "b": 2.6, "c": 0.53}, "isotopically_pure_conductivity_W_per_m_K": 2.0, "conductivity_in_100_nm_grains_W_per_m_K": 1.6, "conductivity_by_axis_within_one_100_nm_grain_W_per_m_K": {"a": 2.2, "b": 2.1, "c": 0.37}, "frequency_below_which_heat_is_carried_in_100_nm_grains_cm-1": {"50%": 42, "90%": 109}, "percent_of_heat_by_the_lowest_three_branches_in_100_nm_grains": 57, "lattice_thermal_diffusivity_mm2_per_s": 1.4, "isochoric_heat_capacity_MJ_per_m3_K": 1.41, "heat_carriers": {"median_free_path_nm": 15, "median_speed_km_per_s": 1.4, "median_lifetime_ps": 10, "percent_of_heat_capacity_that_carries_half_the_heat": 3.6}, "heat_carriers_along_the_best_direction": {"median_speed_km_per_s": 1.1, "median_lifetime_ps": 10, "percent_of_heat_capacity_that_carries_half_the_heat": 2.8}, "heat_carriers_along_the_worst_direction": {"median_speed_km_per_s": 0.85, "median_lifetime_ps": 23, "percent_of_heat_capacity_that_carries_half_the_heat": 0.31}, "frequency_below_which_heat_is_carried_cm-1": {"50%": 39, "90%": 103}, "percent_of_heat_by_frequency_cm-1": {"0 to 20": 18, "20 to 40": 35, "40 to 60": 15, "60 to 80": 12, "80 to 100": 7, "100 to 120": 5, "120 to 140": 0, "140 to 160": 1, "160 to 180": 2, "over 180": 3}, "percent_of_heat_by_branch": {"1": 22, "2": 18, "3": 24, "4": 2, "5": 1, "6": 2, "7 to 27": 31}, "modes_that_carry_the_most_heat": [{"branch": 3, "at": "q = (1/11, 1/5, 1/5)", "equivalent_wavevectors": 8, "frequency_cm-1": 25, "speed_km_per_s": 2.9, "lifetime_ps": 23, "percent_of_heat": 1.8}, {"branch": 3, "at": "q = (0, 1/5, 0)", "equivalent_wavevectors": 2, "frequency_cm-1": 19, "speed_km_per_s": 3.1, "lifetime_ps": 44, "percent_of_heat": 1.6}, {"branch": 3, "at": "q = (1/11, 1/5, 0)", "equivalent_wavevectors": 4, "frequency_cm-1": 24, "speed_km_per_s": 3.0, "lifetime_ps": 31, "percent_of_heat": 1.6}, {"branch": 3, "at": "q = (1/11, 0, 1/5)", "equivalent_wavevectors": 4, "frequency_cm-1": 16, "speed_km_per_s": 2.7, "lifetime_ps": 43, "percent_of_heat": 1.5}, {"branch": 3, "at": "q = (1/11, 0, 0)", "equivalent_wavevectors": 2, "frequency_cm-1": 14, "speed_km_per_s": 3.1, "lifetime_ps": 62, "percent_of_heat": 1.5}, {"branch": 3, "at": "q = (0, 0, 1/5)", "equivalent_wavevectors": 2, "frequency_cm-1": 10, "speed_km_per_s": 2.0, "lifetime_ps": 100, "percent_of_heat": 1.2}, {"branch": 3, "at": "q = (0, 1/5, 1/5)", "equivalent_wavevectors": 4, "frequency_cm-1": 21, "speed_km_per_s": 2.9, "lifetime_ps": 24, "percent_of_heat": 1.1}, {"branch": 3, "at": "q = (2/11, 1/5, 1/5)", "equivalent_wavevectors": 8, "frequency_cm-1": 34, "speed_km_per_s": 2.7, "lifetime_ps": 15, "percent_of_heat": 0.9}], "heat_capacity_weighted_anharmonic_linewidth_percent_of_frequency": 1.2, "cubic_forces_at_classical_thermal_displacements_percent_of_harmonic": 22, "four_phonon_percent_of_heat_carrying_phonons_scattering": 13, "tunnelling_percent_of_conductivity": 4}, "ground_state": {"method": "r²SCAN+rVV10", "program": "dft", "energy_above_hull_meV_per_atom": 0, "magnetic_order": "none"}, "notes_on_the_results": {"notes": ["The conductivity would be 17% higher without four-phonon scattering, and 2% lower in the relaxation-time approximation.", "Our own correction for the longest sound waves, which phono3py's mesh samples poorly, gives 6% of the conductivity.", "The grains' walls are taken to scatter every phonon. The conductivity in grains includes 0.08 W/(m K) of tunnelling, which was calculated again with the walls' scattering added to the modes' widths. The values by axis within one grain include tunnelling.", "Tunnelling isn't calculated again for the mean values without four-phonon scattering and with one isotope of each element, but is held at 0.08 W/(m K).", "By the fitted force constants, the lowest optical mode at Γ is 55 cm⁻¹, moving the atoms mostly along c, with 69% of its kinetic energy on Cs, 17% on Se and 15% on Pd; and the lowest mode of the waves that double the cell, at the zone-boundary point q = (0, 0, 1), is 16 cm⁻¹, moving the atoms mostly along a, with 41% of its kinetic energy on Pd (27% on Pd2 and 13% on Pd1), 40% on Se and 19% on Cs. Under 40 cm⁻¹ the fit can be off by tens of cm⁻¹, and can hide a weak instability. A mode can be low because its atoms are heavy, so these shares needn't show which atom is held most loosely.", "A separate calculation of its harmonic spectrum, by frozen waves, found no imaginary mode at its own wavevectors.", "The remaining notes are on the crystal's structure and ground state.", "An estimate puts this formula's other structure higher. It rests on a stored DFT result in the DFT code's r²SCAN, shifted by a fit to the scale of the DFT code's r²SCAN+rVV10. Only the shift depends on a structure that a learned potential relaxed."]}, "run_times": {"this_property": ["Drawing of randomly displaced supercells: 2 s on 4 vCPUs (AMD EPYC).", "r²SCAN+rVV10 single point, 132 runs: from 10 s (27 atoms, 9 k-points) to 37 s (45 atoms, 9 k-points) on 16 vCPUs, summing to 38 min.", "r²SCAN+rVV10 single point, 4 runs (27 atoms, 2×2×2 k-mesh): 25 to 26 s each on 4 vCPUs (AMD EPYC), summing to 1.7 min.", "r²SCAN DFPT permittivity and Born charges with their ground state (9 atoms, 5×5×5 k-mesh, further k-points of its own for the field's response): 19 s on 16 vCPUs (AMD EPYC).", "phono3py and FourPhonon, phonon Boltzmann transport with three-phonon scattering and randomly sampled four-phonon processes, after a fit of force constants to given forces (9 atoms, 1,100 three-phonon q-points): 4.0 min on 16 vCPUs (Intel Xeon).", "Together these used 11 vCPU-hours."]}}